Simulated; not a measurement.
{"formula": "BaSmAgS3", "space_group": "Cmcm", "property": "refractive index and optical absorption", "method": {"name": "r²SCAN+rVV10 by independent particles, moved to HSE06's gap, without excitons, local fields, phonons or spin–orbit coupling", "program": "our DFT code", "known_error": "We have no test with 4f electrons held in the core, and in our tests on 54 other crystals with direct gaps over 1.2 eV, it missed the refractive index measured below the gap by 3% on average."}, "notes": ["The 4f electrons of Sm are held in the core, so every transition from or to them is missing, and the real crystal can absorb light below these onsets.", "The onsets share the error of HSE06's gap. In our tests on 80 compounds of Cu or Ag, HSE06 missed the measured gap by 0.35 eV on average, and was usually too narrow.", "Coordinates of k are in the reciprocal axes of the conventional cell.", "The remaining notes are on the crystal's structure and ground state.", "Sm is calculated as trivalent, with its 4f electrons held in the core, so their moment and levels are left out. Its PAW file is pslibrary's, regenerated with an added f projector that was set by agreement with VASP.", "Sm's empty 4f level may really lie below the conduction band, and narrow the gap.", "r²SCAN+rVV10 puts Cu's and Ag's filled d levels too high, so such a compound's gap is typically 0.6 to 1.1 eV too narrow, and can close."], "caution": "The crystal's structure or ground state is in some doubt; see the notes after the results.", "structure": {"cell": {"a": 4.152, "b": 13.672, "c": 10.42}, "sites": [["Ag", "4c", 0, 0.4698, 0.25], ["Ba", "4c", 0, 0.7469, 0.25], ["Sm", "4a", 0, 0, 0], ["S", "4c", 0, 0.0781, 0.25], ["S", "8f", 0, 0.3635, 0.054]], "relaxed_in": "r²SCAN+rVV10", "starting_structure": "a calculated one from the Open Quantum Materials Database"}, "values": {"refractive_index_at_long_wavelengths": 2.44, "electronic_permittivity": 5.95, "refractive_index_at_589_nm": 2.58, "refractive_index_at_589_nm_by_polarisation": {"along a": 2.62, "along b": 2.54, "along c": 2.58}, "birefringence_at_long_wavelengths": 0.066, "birefringence_at_589_nm": 0.082, "abbe_number": null, "onset_of_direct_absorption_at_1_per_μm_eV": 2.89, "onset_above_band_gap_eV": 0.45, "onset_of_direct_absorption_at_10_per_μm_eV": 3.9, "direct_absorption_at_589_nm_per_μm": 0, "efficiency_of_an_ideal_solar_cell_0.5_μm_thick_by_direct_absorption_percent": 4.9}, "ground_state": {"method": "r²SCAN+rVV10", "program": "our DFT code", "energy_above_hull_meV_per_atom": 0, "magnetic_order_without_4f_moments": "none"}, "notes_on_the_results": {"notes": ["Every transition is moved up by 0.58 eV, which makes the least direct gap 2.72 eV, as in HSE06. The band gap in HSE06 is 2.44 eV, and without phonons nothing is absorbed between the two.", "The transition across r²SCAN+rVV10's least direct gap, at the zone-boundary point k = (0, 1, 0), is weak: its Kane energy 2|p|²/m is 0.09 eV, as a mean over polarisations (0.00 along a, 0.00 along b and 0.28 along c). The first transition at that point whose mean Kane energy is 1 eV or more lies 1.21 eV higher.", "Some polarisation reaches 1 per μm at 2.81 eV, and at 3.35 eV all of them do, a spread of 0.53 eV. By axis, it is first reached at 2.81 eV along a, 3.06 eV along b and 3.35 eV along c.", "Up to 10 eV, the mean ε₂, smoothed by 0.1 eV, has peaks of 9.9 at 4.6 eV and 7.3 at 6.2 eV.", "The mean index rises by 0.1276 from 656 to 486 nm, for an Abbe number of 12.4, which doesn't count, since the crystal absorbs at or near those wavelengths.", "Sunlight (AM1.5G) offers 7.0 mA/cm² above the band gap of 2.44 eV, of which a film 500 nm thick on a mirror, with no reflection at its front, absorbs 2.5 by direct transitions. With only the radiative loss of a perfect absorber with that gap, a film's efficiency would be 4.9%.", "The remaining notes are on the crystal's structure and ground state.", "Learned potentials relaxed some other structures of this formula and put them higher, and DFT didn't calculate them, so one may still be lower."]}, "run_times": {"this_property": ["Our DFT code, HSE06 single point with band energies (12 atoms, 48 k-points, bands at 1 k-point): 2.4 min on 16 vCPUs (Intel Xeon).", "Our DFT code, r²SCAN+rVV10 single point with independent-particle optics (12 atoms, 81 k-points, 133 bands, k·p interpolation between the k-points): 2.0 min on 4 vCPUs (Intel Xeon).", "Our DFT code, r²SCAN+rVV10 single point with independent-particle optics (12 atoms, 81 k-points, 1 k-point for the optics, 42 empty bands): 49 s on 4 vCPUs (Intel Xeon).", "Together these used 49 vCPU-minutes."]}}